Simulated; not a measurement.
{"fragment": "SiH3N(CH3)2", "formula": "SiC2H9N", "covered_by": "Si*, 14 in the cell, or 14.4 a nm²", "face": "CsCl-type RuSi(110)", "about": "Part of a network of reactions for the thermal atomic layer deposition of RuSi on itself. The slab was cut from the crystal at rev-vdW-DF2's lattice (a = 2.931 Å), and is 6.3 Å thick, with its lowest 50% of atoms held and Ru and Si outermost. In rev-vdW-DF2 it had the lowest surface energy of 8 endings of 5 low-index faces that aren't polar, each in its smallest cell, at chemical potentials midway between those of the film's equilibria with its two neighbouring solids. In rev-vdW-DF2's tests of this slab with Cl, CO and an adatom, a finer k-mesh than the energies' moved an energy of adsorption by up to 0.03 eV (1.5%), a wider cell (where the site was the same) by 0.02 eV (1.1%), and more held layers by 0.04 eV (2.2%), where the percentages are of those energies' mean size. The film is taken to be this form of the crystal, though it may grow in another, or be amorphous.", "method": "Plane-wave PAW DFT in our DFT code. rev-vdW-DF2 made the structures and vibrations, from starts that learned potentials proposed, and r²SCAN+rVV10, optB88-vdW and RPBE are single points on those structures. optB88-vdW is close kin to rev-vdW-DF2, so their agreement shows little. RPBE has no dispersion, so it binds large fragments too weakly, to the slab and to each other. A star marks what is adsorbed. Energies are electronic, with no zero-point energy unless they say so. PET-MAD ran with D3 dispersion. The slab is Ru32Si32, with its lowest 32 atoms held, in a cell of 0.97 nm² by 25 Å, with a dipole correction. Its k-mesh is 2×2 shifted for structures and 3×3 for energies, which are extrapolated from a Gaussian smearing of 0.2 eV. Each energy had a search for lower electronic states. rev-vdW-DF2's also tested for a magnet, and the other methods have spin only where it found one. In a bond or a structure the slab's atoms are marked (s) and the layer's (l), and z is from the slab's highest atom under the layer alone. Atoms count as bonded within 1.22 times the sum of their covalent radii plus 0.1 Å, and hollows of different stacking aren't told apart. Wavenumbers are with the slab held still, so by the reduced mass the stretch of a bond to one of its atoms is too low, by up to about half where that atom is much the lighter. The layer is held still too, so the stretch of a heavy atom's bond to one of its light atoms can be several times too low. The layer serves as the surface. Its atoms stay near their places in the lowest arrangement found in which all touch the slab, and none of the slab's moves by over about 1.8 Å. Each energy is taken against that layer alone. Whatever the equation names is added to the whole layer. Whether such a layer would form, or last at a process's temperature, isn't tested here.", "the_layer_alone_in_rev-vdW-DF2": {"copies_by_their_bonds": {"Si to 1 Ru and 1 Si": 10, "Si to 2 Ru and 1 Si": 4}, "contacts_of_bonding_length_between_copies": {"Si–Si": 22}}, "known_errors": ["Against 9 binding energies of H, O and small molecules on Ru, Rh and Ir, derived from measurements, the mean absolute error was 0.33 eV (29% of the mean size) in rev-vdW-DF2, 0.49 (43%) in r²SCAN+rVV10, 0.33 (29%) in optB88-vdW and 0.29 (25%) in RPBE. In rev-vdW-DF2, all of them were too strong. RPBE's error is mostly that of NH₃ and two alkanes, which it binds too weakly or not at all. In rev-vdW-DF2, 7 differences between them of over 0.2 eV (0.61 on average) were 25% off, and 100% had the right sign. So rev-vdW-DF2 missed our pass mark (0.2 eV and 25%, with differences under 50% off and 85% right in sign). Trends between faces are barely tested. No measured case had a halogen, a precursor or a large ligand, or was on Mo or a compound.", "That check is of clean faces. Among spectators only two values were checked, water's binding among O on Ru and CO's barrier to burning among O on Rh (with 0.44 of a layer, against the measured 0.5), and the mean absolute error was 0.18 eV (20% of the mean size) in rev-vdW-DF2, 0.33 (37%) in r²SCAN+rVV10, 0.18 (21%) in optB88-vdW and 0.27 (30%) in RPBE. These are too few for a pass.", "A lower arrangement may exist. A fragment that is no step's reactant has seldom had such a start.", "Of 161 random states and tops on covered faces, a search twice as long from another seed found one lower by over 0.1 eV for 29 (18%), by 1.12 eV at most, and only a higher one for 25. It found one for 1 of the 2 that had none.", "In 14 random cases with no spin in the narrower cells, VASP's r²SCAN+rVV10 gave the saddles' heights over their two ends within 0.008 eV of this program's on average (1.0% of their mean size), and 0.04 eV at worst."], "search": "The learned potential PET-MAD relaxed 112 starts, and then 64 changes to the lowest. The starts brought the free molecule down onto the layer, so a lower form may lie behind a barrier. Another learned potential relaxed the lowest again, with more starts. DFT relaxed 5 of the proposed structures.", "reaction": "SiH3N(CH3)2(g) → SiH3N(CH3)2*", "its_energy_eV": {"covered": {"rev-vdW-DF2": -0.68, "r²SCAN+rVV10": -0.72, "optB88-vdW": -0.74, "RPBE": 0.29, "range": "1.03 eV, 170% of their mean size (0.06 eV without RPBE)", "signs": "differ, but only by RPBE's"}, "clean": {"rev-vdW-DF2": -2.11, "r²SCAN+rVV10": -2.32, "optB88-vdW": -1.94, "RPBE": -0.89}}, "rise_from_the_clean_face_eV": {"rev-vdW-DF2": 1.43, "r²SCAN+rVV10": 1.61, "optB88-vdW": 1.2, "RPBE": 1.18, "range": "0.43 eV, 32% of their mean size (0.41 eV without RPBE)", "signs": "agree"}, "in_rev-vdW-DF2": {"bonded": "no bond to the slab", "bonded_on_the_clean_face": "N to 1 Si; Si to 2 Ru and 1 Si; H to 1 Ru (×2)", "bonds_to_the_slab_Å": "none, and the nearest contact is 2.38 Å", "own_bonds_Å": {"C1–N5": 1.48, "N5–C6": 1.48, "N5–Si10": 1.79, "Si10–H11": 1.5, "Si10–H12": 1.49, "Si10–H13": 1.49}, "bader_charge_e": 0.04, "bader_charges_e": {"C1": 0.29, "N5": -1.4, "C6": 0.29, "Si10": 2.73}, "work_function_eV": {"the_layer_alone": 4.31, "with_it": 3.39}, "wavenumbers_cm-1": "30 60 72 81 141 205 227 240 258 276 315 378 617 658 673 874 890 919 925 1020 1071 1114 1135 1219 1381 1406 1421 1434 1437 1451 2119 2185 2204 2900 2904 2963 2967 3003 3007", "structure_Å": "C1 0.00 0.00 5.24; H2 0.87 0.59 4.92; H3 0.06 -0.15 6.34; H4 0.04 -0.98 4.75; N5 -1.25 0.69 4.87; C6 -2.42 -0.13 5.26; H7 -2.40 -1.09 4.71; H8 -2.40 -0.35 6.35; H9 -3.35 0.39 5.01; Si10 -1.31 2.34 5.55; H11 -1.19 2.21 7.04; H12 -0.15 3.10 5.02; H13 -2.63 2.94 5.20"}, "notes": ["SiH3N(CH3)2* is bound differently on the clean face (N to 1 Si; Si to 2 Ru and 1 Si; H to 1 Ru (×2)), so the two faces' values are of unlike states."], "doubts": ["Some of these results are doubtful; see the notes after them."], "notes_on_the_results": {"doubts": ["On PET-MAD 52 of 112 starts of SiH3N(CH3)2* on the clean face broke up, so it may split as it lands. Its state is only the lowest that stayed whole."]}, "run_times": ["a search for a fragment's layers with the learned potential PET-MAD (84 atoms): 1,604 s on 16 vCPUs (AMD EPYC).", "anneals by molecular dynamics, and relaxations with a learned potential, and not DFT (78 atoms): 102 s on one shared H100.", "relaxations with a learned potential, and not DFT, 2 runs (78 to 91 atoms): 2 to 39 s each on one shared H100.", "rev-vdW-DF2 relaxation of a slab in our DFT code, 10 runs (78 to 91 atoms): 39 to 738 s each on 16 vCPUs (AMD EPYC, Intel Xeon).", "rev-vdW-DF2 single point on a slab in our DFT code, with a search for lower electronic states, 5 runs (78 to 91 atoms): 32 to 235 s each on 16 vCPUs (AMD EPYC, Intel Xeon).", "a search for a fragment's poses with the learned potential PET-MAD (91 atoms): 784 s on 16 vCPUs (AMD EPYC).", "r²SCAN+rVV10 single point on a slab in our DFT code, with a search for lower electronic states, 2 runs (78 to 91 atoms): 114 to 144 s each on 16 vCPUs (AMD EPYC, Intel Xeon).", "optB88-vdW single point on a slab in our DFT code, with a search for lower electronic states, 2 runs (78 to 91 atoms): 37 to 51 s each on 16 vCPUs (AMD EPYC, Intel Xeon).", "RPBE single point on a slab in our DFT code, with a search for lower electronic states, 2 runs (78 to 91 atoms): 26 s each on 16 vCPUs (AMD EPYC).", "rev-vdW-DF2 force constants of an adsorbate by finite differences in our DFT code, 3 runs (91 atoms): 261 to 320 s each on 16 vCPUs (AMD EPYC)."]}